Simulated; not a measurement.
{"formula": "La2MgTiO6", "space_group": "P2_1/c", "property": "point defect", "of": {"defect": "Al on Ti's site"}, "method": {"name": "HSE06 supercell at one k-point, with the atoms held where r²SCAN left them after a search in PBEsol, and corrected for its size", "program": "VASP 6.6.1, with our DFT code for the band gap and the permittivities, and pydefect 0.10.1 for the correction", "known_error": "Only two deep acceptors' levels were checked, which were 0.06 and 0.13 eV deeper than measured; it binds localised holes less deeply than our study in r²SCAN, by up to 2 eV in the widest gaps."}, "notes": ["Charges from +3 to −1 were calculated, in a supercell of 80 atoms whose images lie 11.1 Å apart. There, at one mean-value k-point, away from Γ, VASP relaxed 16 defect structures with PBEsol, and then, with r²SCAN, the best at each charge that the defect held. A relaxation stops, often at its first step in the second functional, once it is predicted to gain under 4 meV more in the first or 8 meV in the second, and that gain is counted. One that runs out of steps may have up to 50 meV left. The size correction (after Kumagai and Oba) uses a static permittivity of 30 to 33 by axis.", "This Al has no valence electron left to give once the defect's charge is −1, so at +1 the further holes are on the host's atoms. Only the nearest neighbours are listed, so longer bonds may be left out.", "In such a compound of Ti, HSE06's gap may be too wide as well as too narrow, and the levels' depths err with it.", "The remaining notes are on the crystal's structure and ground state.", "In a wide-gap oxide of Ti, V, Nb, Ta, Mo or W, the gap in r²SCAN is typically 0 to 15% below the measured edge of absorption, by our tests."], "caution": "Some of these results are doubtful; see the notes after them.", "structure": {"cell": {"a": 5.559, "b": 5.587, "c": 9.624, "beta": 125.19}, "sites": [["La", "4e", 0.2562, 0.032, 0.7495], ["Mg", "2a", 0, 0, 0], ["Ti", "2d", 0.5, 0, 0.5], ["O", "4e", 0.1795, 0.0172, 0.257], ["O", "4e", 0.2635, 0.7087, 0.0404], ["O", "4e", 0.3341, 0.2212, 0.0421]], "relaxed_in": "r²SCAN", "starting_structure": "a measured one from the Crystallography Open Database"}, "values": {"host_band_gap_eV": 4.94, "stable_charges": null, "transition_levels": [{"charges": "+2/+1", "above_valence_band_eV": null, "below_conduction_band_eV": null}, {"charges": "+1/-1", "above_valence_band_eV": null, "below_conduction_band_eV": null}]}, "ground_state": {"method": "r²SCAN", "program": "our DFT code", "energy_above_hull_meV_per_atom": 0, "magnetic_order": "none"}, "notes_on_the_results": {"notes": ["VASP then ran HSE06 on five of the defect's structures and on the perfect cell, with the atoms held. Those are the states that were stable in r²SCAN or might become so, and the hybrid hasn't tested any other charge. The valence-band top is the perfect cell's highest level, moved by r²SCAN's step from its k-point to the true top, and the gap of 4.9 eV is HSE06's by our DFT code.", "The study in r²SCAN has these doubts. At a charge of +2, but for the move of the valence-band top to HSE06's, holes are bound hardly more deeply than in the perfect crystal, if at all, and may lie on the host. So that charge isn't counted. The closed shell at a charge of +1 came out unstable beside a stable open one, from whose structure it wasn't started. So a lower form or spin of it may have been missed, and its energy and levels aren't settled. By this method a hole also traps itself in the perfect crystal, by 0.38 eV, so no more than the rest of its depth binds it to the defect. Whether a charge more positive than +1 is stable isn't known, since that turns on an energy that this method can't give. The hybrid ran only on its structures, so a level beside a charge of +2 and +1 isn't settled here either.", "As the Fermi level rises through the gap, the defect's charge seems to go from +2 to +1, then −1. (+2/+1) isn't settled, and came out 0.05 eV above the valence-band top and 4.89 eV below the conduction-band bottom. (+1/−1) isn't settled: at a charge of 0, the study in r²SCAN, with self-interaction taken out, traps its hole, and the hybrid binds it less than that study does, and by under 0.6 eV if at all, on a structure from that study. Whatever that state's energy, the charges +1 and −1 cross 0.64 eV above the valence-band top and 4.30 eV below the conduction-band bottom, so the acceptor level is at least that deep. The charge of +1 may not be stable at all, since the state at a charge of 0 may lie lower.", "Counting from the valence-band top, the study from r²SCAN's energies, in the same gap, has (+2/0) unsettled at 0.42 eV; (0/−1) at 0.84 eV. That study's energy at a charge of 0 isn't plain r²SCAN's, whose self-interaction tends to spread a carrier. The trapped hole's energy is taken from its orbital, as calculated in the same structure without that carrier. Not all of that study's levels are settled.", "At a charge of −1, it has 6 O at 1.93 Å, where Ti had 6 O at 1.96 Å. At a charge of +1, it has 6 O at 1.80 to 2.01 Å, where Ti had 6 O at 1.96 Å, and one O atom has moved 0.9 Å off its site, and two O have formed a bond of 1.54 Å. At a charge of +2, with one unpaired electron and 52% of the atoms' spin on two O, it has 6 O at 1.80 to 2.00 Å, where Ti had 6 O at 1.96 Å, and one O atom has moved 0.9 Å off its site, and two O have formed a bond of 1.53 Å.", "At a charge of +2, HSE06 leaves a force of 0.9 eV/Å, net of any in the perfect cell, on an atom, so that state might gain up to some tenths of an eV by relaxing. With self-interaction taken out, the study in r²SCAN traps a hole 0.84 eV from the valence-band top, at a charge of 0. Methods can differ by half an eV or more on such a carrier, even on one structure.", "That near the valence-band top, and at so high a charge, (+2/+1) may not lie in the gap at all, given the error of the correction for the cell's size.", "These further numbers aren't settled. A state at a charge of 0 isn't counted, since a carrier is bound less than in r²SCAN with its self-interaction taken out. If it is counted, then by HSE06's own states, at +2, +1, 0 and −1, the metastable (0/−1) lies 0.53 eV above the valence-band top."]}, "run_times": {"this_property": ["Our DFT code, r²SCAN single point (20 atoms, 36 k-points): 18 s on 4 vCPUs (AMD EPYC).", "Our DFT code, HSE06 single point with band energies (20 atoms, 24 k-points, bands at 3 k-points): 62 s on 16 vCPUs (AMD EPYC).", "Our DFT code, r²SCAN single point with band energies (20 atoms, 72 k-points, bands at 4 k-points): 31 s on 4 vCPUs (AMD EPYC).", "Our DFT code, r²SCAN DFPT Γ-point phonons, permittivity and Born charges with their ground state (20 atoms, 36 k-points, further k-points of its own for the field's response): 52 s on 16 vCPUs (AMD EPYC).", "pydefect, finite-size charge corrections, 28 runs: 2 to 4 s each on 4 vCPUs (AMD EPYC), summing to 80 s.", "Its runs, timed or not, include those on the perfect crystal, and the semilocal search for the defect's structures."]}}